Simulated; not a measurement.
{"molecule": "Pt(PF3)3", "what": "How tris(trifluorophosphine)platinum ionises, takes up an electron and breaks into ions, in the gas", "formula": "F9P3Pt", "ligands": {"PF3": "trifluorophosphine"}, "about": "Each species is calculated as one molecule in vacuum, in its lowest form found. Molecules are chosen to fill series, and some have never been made.", "series": ["The ions of M(PF3)3, in the gas", "The ions of Pt(CO)₃₋ₙ(PF3)ₙ, in the gas", "The ions of Pt(PF3)ₙ, in the gas", "Ions by the loss of PF3 from M(PF3)3, in the gas", "Ions by the loss of PF3 from Pt(PF3)ₙ, in the gas"], "method": {"program": "PySCF 2.15.1, with density fitting. Our own code converges most of its orbitals, by direct minimisation, moves the atoms, and does some of its sums in a faster order.", "structures": "Relaxed in ωB97X-D3(BJ) and def2-TZVP (def2-SVP on C and H past 12 atoms), with core potentials beyond Kr, and with diffuse s and p functions for an anion. Differences of its forces gave the harmonic vibrations. Hirshfeld's charges and spins rest on spherical, spin-restricted Hartree–Fock atoms in their ground configurations, with fractional fillings.", "search": "A neutral's shapes, conformers and spins were searched with the learned potential OrbMol-v2, and then with DFT. Each ion was relaxed in its likely spins, first in def2-SVP, from the neutral's structure, from forms that the potential proposed and, with up to 8 atoms, from stretched and bent ones. It's the lowest form that any start reached, even if its bonds changed. Other isomers weren't searched for, and may lie lower.", "energies": "Differences of single points on those structures, with all electrons and scalar relativity (X2C), in x2c-TZVPPall with diffuse s, p and d functions (on H, x2c-TZVPall with a diffuse s). Each electronic state is the lowest found in ωB97X-D3(BJ), and the other methods start from it. Open shells are unrestricted, and so is a singlet where that was found to lower it. The main method is ωB97M-V, whose VV10 term is added after convergence, and B2GP-PLYP is a double hybrid. Each species has the spin that is lowest in ωB97M-V, unless all three other functionals put another lower. PBE0, and r²SCAN more so, tend to spread a hole or an extra electron too widely, which makes such ions too stable. An anion counts only if it holds its electron, in ωB97M-V and at its own structure, since the energy of one that doesn't depends on the basis.", "shared_terms": "Every method's value includes the same spin–orbit shift, from two-component X2C with Boettger's screening, in a split-valence basis, with 30% exact and 70% non-collinear Slater exchange, whose spin part is scaled where a transition metal's spin would otherwise change. In tests that scaling itself lowered a state by up to 0.14 eV (2% of an ionisation energy), and which states had it isn't recorded. The shift can also miss much of a degenerate level's lowering, which matters most in small radicals of heavy metals. Adiabatic values and thresholds are for 0 K, with the same unscaled zero-point energies. Vertical ones have none. An affinity is positive where the anion lies below the neutral.", "neutrals_whose_search_was_refined_in_PBE0-D3(BJ)_in_dft": ["Pt(PF3)3", "Pt(PF3)2", "PF3"]}, "checks_against_measurements": ["On 24 measured vertical ionisation energies of transition metals' compounds (d⁰ and d¹⁰ halides and oxides, metallocenes and two carbonyls), ωB97M-V is off by a mean of 0.22 eV (2.3%), which passes the limit of 5% that was set beforehand, as do its trends. It had no case like this one, so this counts as unchecked.", "On 23 measured adiabatic ionisation energies of transition metals' compounds (small oxides, carbonyls, Cp compounds and three monofluorides), ωB97M-V is off by a mean of 0.22 eV (2.9%), which passes the limit of 5% that was set beforehand, as do its trends. It had no case like this one, so this counts as unchecked.", "On 36 measured adiabatic electron affinities of transition metals' compounds (mostly oxides and carbonyls, with only two halides), ωB97M-V is off by a mean of 0.20 eV (9.8%), which passes the limit of 12% that was set beforehand, as do its trends. It had no case like this one, so this counts as unchecked.", "On 14 measured vertical detachment energies (two thirds of them of metal halides' closed-shell anions), ωB97M-V is off by a mean of 0.13 eV (2.7%), but that is too few to judge. It gave no value for 1 more. Its mean signed error is -2.0%, and its largest is 0.22 eV. Its differences between related molecules are 17% off, and 5 of the 5 that are clearly not zero have the right sign. The other methods' mean errors are PBE0-D3(BJ) 11.1% on 14, r²SCAN-D4 15.0% on 14, B2GP-PLYP-D3(BJ) 5.4% on 14, CCSD(T) 1.2% on 14.", "On 16 measured thresholds of dissociative ionisation (of halomethanes, three hydrides and three carbonyls), ωB97M-V is off by a mean of 0.25 eV (2.1%), which passes the limit of 3% that was set beforehand, as do its trends. It had no case like this one, so this counts as unchecked.", "Vertical affinities and the other thresholds have no check of their own."], "check_of_the_search": "120 of these molecules, of up to 25 atoms, were drawn at random and calculated again from other starts, with twice the search. Of 63 main-group ones, 59 kept their ionisation energies and adiabatic affinity within 0.05 eV (about 0.5% of an ionisation energy), and in 1 a value changed by over 0.2 eV or only one search found the ion. Of 57 with a transition metal, 54 kept their ionisation energies and adiabatic affinity within 0.05 eV (about 0.5% of an ionisation energy), and in none a value changed by over 0.2 eV or only one search found the ion.", "check_in_a_second_code": "Psi4 1.11 repeated ωB97M-V's single points for 56 small molecules drawn at random, from its own first guess and with no search for the electronic state. Of 99 adiabatic ionisation energies and affinities, 88 agree within 0.02 eV (about 0.2% of an ionisation energy, or 1% of an affinity), and 9 differ by over 0.1 eV. In 8 of those Psi4's total energies are the higher, as they would be if it stopped in a higher state. The median difference is 0.3 meV. ", "ionisation": {"vertical_ionisation_energy": {"eV": {"ωB97M-V": 9.65, "PBE0-D3(BJ)": 9.56, "r²SCAN-D4": 9.4, "B2GP-PLYP-D3(BJ)": 9.81}, "agreement": "They agree on its sign, and span 0.41 eV (4% of ωB97M-V's).", "of_which_eV": {"spin–orbit": -0.11}}, "adiabatic_ionisation_energy": {"eV": {"ωB97M-V": 8.4, "PBE0-D3(BJ)": 8.33, "r²SCAN-D4": 8.27, "B2GP-PLYP-D3(BJ)": 8.48}, "agreement": "They agree on its sign, and span 0.21 eV (3% of ωB97M-V's).", "of_which_eV": {"zero-point": 0.03, "spin–orbit": 0.0}}, "the_ion's_relaxation_from_the_neutral's_structure_in_ωB97M-V_eV": -1.39, "the_orbital_that_is_emptied_in_ωB97M-V": {"percent_on": {"Pt 5d": 42, "P 3p": 21, "P 3s": 18, "F 2p": 12, "beyond the free atoms' filled and partly filled shells": 6}, "rms_radius_Å": 1.9, "without_that_electron_it_is_a": "doublet"}}, "attachment": {"vertical_electron_affinity": {"eV": {"ωB97M-V": 1.22, "PBE0-D3(BJ)": 1.32, "r²SCAN-D4": 1.36, "B2GP-PLYP-D3(BJ)": 1.32}, "agreement": "They agree on its sign, and span 0.14 eV (11% of ωB97M-V's).", "of_which_eV": {"spin–orbit": 0.01}}, "adiabatic_electron_affinity": {"eV": {"ωB97M-V": 1.64, "PBE0-D3(BJ)": 1.75, "r²SCAN-D4": 1.85, "B2GP-PLYP-D3(BJ)": 1.72}, "agreement": "They agree on its sign, and span 0.21 eV (13% of ωB97M-V's).", "of_which_eV": {"zero-point": 0.04, "spin–orbit": 0.03}}, "anion's_vertical_detachment_energy": {"eV": {"ωB97M-V": 2.0, "PBE0-D3(BJ)": 2.11, "r²SCAN-D4": 2.14, "B2GP-PLYP-D3(BJ)": 2.1}, "agreement": "They agree on its sign, and span 0.14 eV (7% of ωB97M-V's).", "of_which_eV": {"spin–orbit": 0.01}}, "the_ion's_relaxation_from_the_neutral's_structure_in_ωB97M-V_eV": -0.38, "the_extra_electron's_orbital_in_the_relaxed_anion_in_ωB97M-V": {"percent_on": {"P 3p": 61, "F 2p": 11, "beyond the free atoms' filled and partly filled shells": 25}, "rms_radius_Å": 2.3, "without_that_electron_it_is_a": "singlet"}}, "breaking": {"a_threshold_is": "The least energy that an electron has to bring, for two parts at rest in their lowest forms. An ion can appear later than that, since no barrier or rate of breaking is calculated, and attachment happens only at the molecule's resonances, which aren't calculated either. A negative threshold means that the step gives out energy. To break a bond into neutrals or an ion pair, an electron usually has to excite the molecule first, which can take several eV more than the energy given. Only the breaks that are listed were calculated, and another, such as one within a ligand or the loss of H2 or HX, may need less.", "breaks": [{"parts": [{"species": "Pt(PF3)2", "name": "bis(trifluorophosphine)platinum", "spins": {"Pt(PF3)2": "singlet", "Pt(PF3)2⁺": "doublet", "Pt(PF3)2⁻": "doublet"}, "in_ωB97M-V_eV": {"adiabatic ionisation energy": 8.39, "adiabatic electron affinity": 1.05}}, {"species": "PF3", "name": "phosphorus trifluoride", "spins": {"PF3": "singlet", "PF3⁺": "doublet", "PF3⁻": "doublet"}, "in_ωB97M-V_eV": {"adiabatic ionisation energy": 11.4, "adiabatic electron affinity": -0.36}}], "thresholds": [{"bond dissociation energy at 0 K": "Pt(PF3)3 → Pt(PF3)2 + PF3", "eV": {"ωB97M-V": 1.36, "PBE0-D3(BJ)": 1.45, "r²SCAN-D4": 1.5, "B2GP-PLYP-D3(BJ)": 1.42}, "agreement": "They agree on its sign, and span 0.14 eV (10% of ωB97M-V's).", "of_which_eV": {"zero-point": -0.05, "spin–orbit": 0.05}}, {"dissociative ionisation": "e⁻ + Pt(PF3)3 → Pt(PF3)2⁺ + PF3 + 2 e⁻", "eV": {"ωB97M-V": 9.75, "PBE0-D3(BJ)": 9.98, "r²SCAN-D4": 10.2, "B2GP-PLYP-D3(BJ)": 10.16}, "agreement": "They agree on its sign, and span 0.45 eV (5% of ωB97M-V's).", "of_which_eV": {"zero-point": -0.03, "spin–orbit": -0.23}, "dissociation_energy_of_Pt(PF3)3⁺_into_these_in_ωB97M-V_eV": 1.35}, {"dissociative ionisation": "e⁻ + Pt(PF3)3 → Pt(PF3)2 + PF3⁺ + 2 e⁻", "eV": {"ωB97M-V": 12.76, "PBE0-D3(BJ)": 12.63, "r²SCAN-D4": 12.52, "B2GP-PLYP-D3(BJ)": 12.67}, "agreement": "They agree on its sign, and span 0.24 eV (2% of ωB97M-V's).", "of_which_eV": {"zero-point": -0.02, "spin–orbit": 0.05}, "dissociation_energy_of_Pt(PF3)3⁺_into_these_in_ωB97M-V_eV": 4.36}, {"dissociative attachment": "e⁻ + Pt(PF3)3 → Pt(PF3)2⁻ + PF3", "eV": {"ωB97M-V": 0.32, "PBE0-D3(BJ)": 0.32, "r²SCAN-D4": 0.25, "B2GP-PLYP-D3(BJ)": 0.34}, "agreement": "They agree on its sign, and span 0.09 eV (28% of ωB97M-V's).", "of_which_eV": {"zero-point": -0.1, "spin–orbit": -0.01}, "dissociation_energy_of_Pt(PF3)3⁻_into_these_in_ωB97M-V_eV": 1.96}, {"dissociative attachment": "e⁻ + Pt(PF3)3 → Pt(PF3)2 + PF3⁻", "eV": {"ωB97M-V": 1.73, "PBE0-D3(BJ)": 1.66, "r²SCAN-D4": 1.66, "B2GP-PLYP-D3(BJ)": 1.76}, "agreement": "They agree on its sign, and span 0.10 eV (6% of ωB97M-V's).", "of_which_eV": {"zero-point": -0.14, "spin–orbit": 0.05}, "dissociation_energy_of_Pt(PF3)3⁻_into_these_in_ωB97M-V_eV": 3.37}, {"ion pair": "e⁻ + Pt(PF3)3 → Pt(PF3)2⁺ + PF3⁻ + e⁻", "eV": {"ωB97M-V": 10.11, "PBE0-D3(BJ)": 10.18, "r²SCAN-D4": 10.37, "B2GP-PLYP-D3(BJ)": 10.5}, "agreement": "They agree on its sign, and span 0.39 eV (4% of ωB97M-V's).", "of_which_eV": {"zero-point": -0.11, "spin–orbit": -0.23}}]}], "notes": ["In ωB97M-V the lowest dissociative ionisation here is e⁻ + Pt(PF3)3 → Pt(PF3)2⁺ + PF3 + 2 e⁻, at 9.75 eV. It's the lowest in the other methods too.", "In ωB97M-V the lowest dissociative attachment here is e⁻ + Pt(PF3)3 → Pt(PF3)2⁻ + PF3, at 0.32 eV. It's the lowest in the other methods too."]}, "structures": [{"species": "Pt(PF3)3", "spin": "singlet", "in_ωB97X-D3(BJ)": {"parts": [{"part": "Pt", "count": 1, "Hirshfeld_charge_e": -0.03}, {"part": "PF3", "count": 3, "distances_Å": {"Pt–P": 2.216}, "Hirshfeld_charge_e": 0.01}], "angles_degrees": {"P–Pt–P": [120]}, "zero_point_energy_eV": 0.868, "atoms_Å": "Pt 0.000 0.000 0.000; F -1.237 2.135 -2.210; P -0.649 0.702 -1.999; F -1.767 -0.081 -2.759; F 0.438 0.738 -3.117; F -0.304 -2.791 1.682; P 0.281 -2.165 0.377; F -0.258 -3.245 -0.617; F 1.751 -2.677 0.486; F -0.588 2.692 1.786; P 0.353 1.456 1.633; F 1.729 2.189 1.627; F 0.334 1.013 3.132"}}, {"species": "Pt(PF3)3⁺", "spin": "doublet", "⟨S²⟩_in_ωB97M-V": 0.75, "starts_relaxed": {"by the learned potential": 16, "by DFT": 2}, "in_ωB97X-D3(BJ)": {"parts": [{"part": "Pt", "count": 1, "Hirshfeld_charge_e": 0.14, "Hirshfeld_spin": 0.61}, {"part": "PF3", "count": 2, "distances_Å": {"Pt–P": 2.282}, "Hirshfeld_charge_e": 0.29, "Hirshfeld_spin": 0.11}, {"part": "PF3", "count": 1, "distances_Å": {"Pt–P": 2.235}, "Hirshfeld_charge_e": 0.28, "Hirshfeld_spin": 0.17}], "angles_degrees": {"P–Pt–P": [98, 99, 163]}, "zero_point_energy_eV": 0.902, "atoms_Å": "Pt 0.000 0.000 0.000; F -0.485 2.961 -1.271; P -0.575 1.473 -1.646; F -2.012 1.371 -2.166; F 0.256 1.428 -2.932; F -0.502 -2.216 2.310; P 0.465 -1.910 1.160; F 0.496 -3.240 0.401; F 1.825 -1.918 1.871; F -0.790 2.461 1.922; P 0.346 1.464 1.653; F 1.553 2.395 1.482; F 0.592 0.888 3.058"}}, {"species": "Pt(PF3)3⁻", "spin": "doublet", "⟨S²⟩_in_ωB97M-V": 0.76, "starts_relaxed": {"by the learned potential": 16, "by DFT": 3}, "in_ωB97X-D3(BJ)": {"parts": [{"part": "Pt", "count": 1, "Hirshfeld_charge_e": -0.17, "Hirshfeld_spin": 0.27}, {"part": "PF3", "count": 3, "distances_Å": {"Pt–P": 2.166}, "Hirshfeld_charge_e": -0.28, "Hirshfeld_spin": 0.24}], "angles_degrees": {"P–Pt–P": [119, 120]}, "zero_point_energy_eV": 0.828, "atoms_Å": "Pt 0.000 0.000 0.000; F -1.239 2.139 -2.167; P -0.633 0.685 -1.955; F -1.758 -0.079 -2.782; F 0.372 0.780 -3.190; F 0.110 -2.726 1.836; P 0.289 -2.113 0.380; F -0.573 -3.221 -0.369; F 1.681 -2.842 0.108; F -0.511 2.827 1.598; P 0.260 1.437 1.601; F 1.678 2.081 1.943; F -0.073 1.070 3.112"}}], "run_times": ["ωB97X-D3(BJ) relaxations of a neutral species, with its vibrations, and its single points in four functionals and with spin–orbit coupling, and its ions at that structure, its Hartree–Fock orbitals and its dipole in small fields, in PySCF (13 atoms): 1,767 s on 16 vCPUs (AMD EPYC).", "search over the ions' shapes, conformers and spins, with the learned potential OrbMol-v2, 3 runs (4 to 13 atoms): 19 to 29 s each on 4 vCPUs (AMD EPYC).", "ωB97X-D3(BJ) relaxations of a cation, with its vibrations, and its single points in four functionals and with spin–orbit coupling, in PySCF (13 atoms): 1,534 s on 16 vCPUs (AMD EPYC).", "ωB97X-D3(BJ) relaxations of an anion, with its vibrations, and its single points in four functionals and with spin–orbit coupling, in PySCF (13 atoms): 2,463 s on 16 vCPUs (AMD EPYC).", "ωB97X-D3(BJ) relaxations of a neutral species, with its vibrations, and its single points in four functionals and with spin–orbit coupling, and its ions at that structure, its Hartree–Fock orbitals and its dipole in small fields, in PySCF (9 atoms): 1,818 s on 8 vCPUs (AMD EPYC).", "ωB97X-D3(BJ) relaxations of a cation, with its vibrations, and its single points in four functionals and with spin–orbit coupling, in PySCF (9 atoms): 1,153 s on 8 vCPUs (AMD EPYC).", "ωB97X-D3(BJ) relaxations of an anion, with its vibrations, and its single points in four functionals and with spin–orbit coupling, in PySCF (9 atoms): 2,465 s on 8 vCPUs (AMD EPYC).", "ωB97X-D3(BJ) relaxations of a neutral species, with its vibrations, and its single points in four functionals and with spin–orbit coupling, and its ions at that structure, its Hartree–Fock orbitals and its dipole in small fields, in PySCF (4 atoms): 63 s on 4 vCPUs (AMD EPYC).", "ωB97X-D3(BJ) relaxations of a cation, with its vibrations, and its single points in four functionals and with spin–orbit coupling, in PySCF (4 atoms): 135 s on 4 vCPUs (AMD EPYC).", "ωB97X-D3(BJ) relaxations of an anion, with its vibrations, and its single points in four functionals and with spin–orbit coupling, in PySCF (4 atoms): 226 s on 4 vCPUs (AMD EPYC)."]}